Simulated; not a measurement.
{"step": "SiH3N(C(CH3)(NCH3))(CH3)* → Me-amd* + SiH3*", "abbreviations": {"Me-amd": "N,N'-dimethylacetamidinate, C4H9N2"}, "face": "δ-Ni₂Si(100)", "about": "Part of a network of reactions for the thermal atomic layer deposition of Ni2Si on itself. The slab was cut from the crystal at rev-vdW-DF2's lattice (a = 5.016, b = 3.715, c = 7.040 Å), and is 6.9 Å thick, with its lowest 44% of atoms held and Ni outermost. In rev-vdW-DF2 it had the lowest surface energy, by only 1 to 3%, of 57 endings of 9 low-index faces that aren't polar, each in its smallest cell, at chemical potentials midway between those of the film's equilibria with its two neighbouring solids. In rev-vdW-DF2's tests of this slab with Cl, CO and an adatom, a finer k-mesh than the energies' moved an energy of adsorption by up to 0.007 eV (0.5%), a wider cell (where the site was the same) by 0.009 eV (0.7%), and more held layers by 0.07 eV (5.0%), where the percentages are of those energies' mean size. The film is taken to be this form of the crystal, though it may grow in another, or be amorphous.", "method": "Plane-wave PAW DFT in our DFT code. rev-vdW-DF2 made the structures and vibrations, from starts that learned potentials proposed, and r²SCAN+rVV10, optB88-vdW and RPBE are single points on those structures. optB88-vdW is close kin to rev-vdW-DF2, so their agreement shows little, and RPBE has no dispersion, so it binds large fragments too weakly. A star marks what is adsorbed. Each fragment is alone in its cell on a clean face, where a film that grows is crowded and rough. Energies are electronic, with no zero-point energy unless they say so. The slab is Ni48Si24, with its lowest 32 atoms held, in a cell of 1.05 nm² by 25 Å, with a dipole correction. Its k-mesh is 2×2 shifted for structures and 3×3 for energies, which are extrapolated from a Gaussian smearing of 0.2 eV. Each energy had a search for lower electronic states. rev-vdW-DF2's also tested for a magnet, and the other methods have spin only where it found one. Wavenumbers are with the slab held still, so by the reduced mass the stretch of a bond to one of its atoms is too low, by up to about half where that atom is much the lighter. Reactants and products are each at their lowest found, and apart, from runs that aren't among those timed here. For a metal complex that any cycle doses, a whole silane, H2, O2, O3 and N2O, that is only among the forms in which it lands from the gas. Free molecules and solids were relaxed in rev-vdW-DF2 too, in cells and meshes of their own, and each method has one cutoff for them and the slab. Atoms count as bonded within 1.22 times the sum of their covalent radii plus 0.1 Å, and hollows of different stacking aren't told apart.", "search": "The learned potential PET-MAD began 18 scans and 40 guesses with the bonds half made, and refined the lowest, which it also tried at 24 other places. Another learned potential climbed from 32 copies of the lowest tops. DFT tried 2 of the lowest paths, and a lower one may exist. Moves between sites and conformers are taken to be faster than the step. One calculator jumped between all these structures, which is the likely cause of any warning on its trajectory's energy.", "known_errors": ["Against 15 barriers of small molecules on Ru, Rh, Ir and NiAl, derived from measurements (three are those of functionals that match molecular beams, one of them RPBE), the mean absolute error was 0.41 eV (46% of the mean size) in rev-vdW-DF2, 0.50 (55%) in r²SCAN+rVV10, 0.35 (39%) in optB88-vdW and 0.16 (18%) in RPBE. On average rev-vdW-DF2 put the 7 from the gas 0.56 eV (77%) too low, the 5 splittings on the surface 0.29 eV (31%) too low and the 3 recombinations 0.28 eV (22%) too high. In rev-vdW-DF2, 29 differences between them of over 0.2 eV (0.87 on average) were 58% off, and 86% had the right sign. So rev-vdW-DF2 missed our pass mark (0.2 eV and 25%, with differences under 50% off and 85% right in sign). RPBE met it. Trends between faces are barely tested. No measured case had a halogen, a precursor or a large ligand, or was on Mo or a silicide.", "A random 162 steps were searched again on PET-MAD alone, about three times as hard and from another seed. In rev-vdW-DF2 its top was over 0.1 eV lower (about 14% of a typical barrier) in 24, and that much higher in 11. Only 10 of the lower ones were converged saddles that lead to the products, and those were at most 0.5 eV lower.", "As a test of the program alone, VASP made r²SCAN+rVV10 single points on the same structures for 1099 steps of smaller fragments without spin. Its barriers differed from our DFT code's by a mean 0.004 eV (0.6% of their mean size), and by at most 0.03."], "outcome": "On the lowest proposed path DFT couldn't converge this step's saddle, so the barrier is only an estimate, which may be too high or too low. The top is no stationary point: DFT relaxed it with its reacting coordinates held where PET-MAD's path was highest, and with springs on any other bond within the adsorbate that was about to part. ", "reaction_energy_eV": {"rev-vdW-DF2": -0.4, "r²SCAN+rVV10": -0.54, "optB88-vdW": -0.28, "RPBE": -0.24, "range": "0.30 eV, 82% of their mean size (0.26 eV without RPBE)", "signs": "agree"}, "in_rev-vdW-DF2": {"apart": {"SiH3N(C(CH3)(NCH3))(CH3)*": "N to 1 Ni; Si to 2 Ni; H to 1 Ni (×2)", "Me-amd*": "N to 1 Ni; N to 1 Si", "SiH3*": "Si to 3 Ni; H to 1 Ni (×2)"}, "at_the_top": {"bonds_to_the_slab_Å": {"N5–Ni(s)": [1.96], "N11–Ni(s)": [1.93], "Si16–Ni(s)": [2.33, 2.35, 2.52], "Si16–Si(s)": [2.48], "H18–Ni(s)": [1.55], "H19–Ni(s)": [1.59]}, "own_bonds_Å": {"C1–N5": 1.46, "N5–C6": 1.33, "C6–C7": 1.5, "C6–N11": 1.35, "N11–C12": 1.46, "Si16–H17": 1.5, "Si16–H18": 1.77, "Si16–H19": 1.71}, "bader_charge_e": -0.32, "bader_charges_e": {"C1": 0.33, "N5": -1.09, "C6": 0.99, "C7": 0.02, "N11": -1.13, "C12": 0.33, "Si16": 1.57}, "work_function_eV": {"clean": 4.95, "with_it": 3.9}, "d_band_centre_of_the_bonded_atoms_when_clean_eV": -1.48, "largest_move_of_a_slab_atom_Å": 0.75, "wavenumbers_cm-1": "71i 65 73 94 109 137 158 181 184 237 238 246 281 313 360 391 403 493 526 553 586 618 676 811 942 962 1003 1028 1069 1081 1087 1109 1134 1150 1346 1356 1379 1402 1412 1429 1438 1443 1447 1455 1480 1552 1690 2097 2884 2899 2944 2954 2958 3004 3011 3019 3062"}}, "doubts": ["Some of these results are doubtful; see the notes after them."], "notes_on_the_results": {"doubts": ["On PET-MAD the molecule broke as it landed in 65 of 112 tries, so it probably also has a faster way to split than this one."]}, "run_times": ["a search for a fragment's poses with the learned potential PET-MAD (91 atoms): 1,879 s on 16 vCPUs (AMD EPYC).", "a search for a step's saddles with the learned potential PET-MAD (91 atoms): 2,613 s on 16 vCPUs (Intel Xeon).", "rev-vdW-DF2 search for a saddle and its ends in our DFT code, with the learned potential PET-MAD choosing the steps, 2 runs (91 atoms): 449 to 2,342 s each on 16 vCPUs (AMD EPYC).", "rev-vdW-DF2 relaxation of a slab in our DFT code (72 atoms): 23 s on 16 vCPUs (AMD EPYC).", "rev-vdW-DF2 single point on a slab in our DFT code, with a search for lower electronic states, 3 runs (72 to 91 atoms): 17 to 344 s each on 16 vCPUs (AMD EPYC).", "r²SCAN+rVV10 single point on a slab in our DFT code, with a search for lower electronic states, 2 runs (72 to 91 atoms): 100 to 134 s each on 16 vCPUs (AMD EPYC).", "optB88-vdW single point on a slab in our DFT code, with a search for lower electronic states, 2 runs (72 to 91 atoms): 37 to 82 s each on 16 vCPUs (AMD EPYC, Intel Xeon).", "RPBE single point on a slab in our DFT code, with a search for lower electronic states, 2 runs (72 to 91 atoms): 30 to 40 s each on 16 vCPUs (AMD EPYC).", "searches for saddles and their ends with a learned potential, and not DFT (91 atoms): 9 s on one shared H100.", "rev-vdW-DF2 force constants of an adsorbate by finite differences in our DFT code, 4 runs (91 atoms): 284 to 464 s each on 16 vCPUs (AMD EPYC)."]}